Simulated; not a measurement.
{"what": "The passage of one Bi atom through monolayer 1H-MoS₂ with a 21.8° tilt boundary of pentagons and heptagons, with S–S bonds.", "series": ["Metals through monolayer 1H-MoS₂ with a 21.8° tilt boundary of pentagons and heptagons, with S–S bonds (the metal changes)", "Bi through openings in monolayer 1H-MoS₂ (the opening changes)"], "method": "Plane-wave PAW DFT in our DFT code, with a smooth cutoff about 450 eV, Gaussian smearing of 0.01 eV, a dipole correction and a search for lower electronic states at each minimum and top. Structures, and every value that names no other method, are from r²SCAN+rVV10 on Γ alone, at its own lattice constant. The values of HSE06+rVV10, rev-vdW-DF2, RPBE are single points at those structures, and not their own minima or saddles. HSE06's rVV10 has our DFT code's own fitted damping. RPBE has no dispersion. Each value under energies includes the change that r²SCAN+rVV10 gave on a Γ-centred 3×3 k-mesh. The periodic cell is neutral, with one guest, and the sheet free-standing, with no substrate, metal film or field. Energies are static, with no zero-point or thermal terms, and with collinear spin and no spin–orbit coupling.", "search": "The learned potential PET-MAD-S 1.6 proposed the structures: it dropped the atom on up to ten spots of each face (or of one, where they're alike) and put it at 16 random places in the sheet, all within 2.6 Å of the defect's middle, and relaxed 3 ways through, of which 1 had its minima relaxed in DFT. The minima and tops given here were then relaxed in r²SCAN+rVV10, with every atom free and the cell fixed, the tops by a climbing elastic band. The atom was also dropped into the widest channel in r²SCAN+rVV10 itself. The path is the lowest over all those hops, which may be joined through copies by symmetry. Hops that looked far lower than the highest weren't climbed. No path was tried on which the atom stays behind in place of one of the sheet's, so a lower route may exist. The landings and the path were chosen on the coarser k-mesh. In choosing the deepest minimum, two more within 0.15 eV of the lowest were also compared on the finer one.", "lab_check": "The barriers are unchecked, as we found no measured one for a metal's passage through a known opening. Against related measurements, mostly on supported sheets or bulk crystals, r²SCAN+rVV10 missed two of our marks. Taking a top under the free atom's energy plus 0.3 eV as passable, it gave 4 of 5 reported outcomes (3 of them inferred with DFT's help), but not the only one that was blocked, Au at bilayer silica. For K on graphene it gave a binding 46% (0.46 eV) stronger, and a height just over 7% lower, than those on graphite, against marks of 25% and 7%. It met our marks on 6 bond lengths in graphene's holes (1.2% off on average; 4 are EXAFS fits of N-doped carbon powders) and on adatoms' sites and magnetism (5 of 6 right, but not Co's site).", "known_errors": "The search can miss a lower path or minimum. A second one, with other random starts and twice the effort, moved 5 of 58 random cases' barriers by over 0.1 eV: one down by 0.4 eV (53%), and four up by 8 to 14%. Another learned potential led DFT to a barrier over 0.1 eV lower in 2 of 27 (by 4 to 5%), and to such a deeper minimum in 1 of 28 (by 7% of its binding). Cells about twice as large moved 10 barriers by 0.05 eV on average (1.5% of their mean, but 45% of the smallest), and their binding energies by up to 7%, though the cases that depend most on the k-mesh weren't among them. In 4 cases VASP, on the same structures, differed by up to 0.02 eV in the barrier (at most 8%) and up to 0.13 eV in the binding energy (29% of that one).", "definitions": "A minimum counts if the guest has pulled none of the sheet's atoms from its place and lies within 3.4 Å of the defect's axis, or else only where no other was found. A landing is the lowest such one that an atom dropped from that side relaxed into, which can lie within the sheet, or at which the proposed paths stopped at over 2.1 Å from the middle on that side, if the way from there has the same top. A barrier is the path's top over that landing, so it leaves out the energy to get away again afterwards. The binding energy is the free atom's and the empty sheet's, less that of the deepest minimum that counts, which needn't lie on the path. A height is over the sheet's middle plane, as that lies about the atom. The solid metal is rhombohedral Bi.", "empty_sheet": {"cell": "Mo40S80", "unstrained_lattice_constant_A": 3.172, "faces_are_alike": true, "widest_straight_channel_radius_to_the_nuclei_A": 2.02, "cell_moment_muB": {"r²SCAN+rVV10": 0.0, "HSE06+rVV10": 0.0, "rev-vdW-DF2": 0.0, "RPBE": 0.0}, "highest_filled_and_lowest_empty_level_from_the_upper_vacuum_eV": {"r²SCAN+rVV10": [-5.43, -5.31], "HSE06+rVV10": [-5.77, -5.17]}, "about": "The cell holds two opposed boundaries, 10.5 Å apart, and its sides were relaxed before the guest came. The second has the other element's like bonds, and the levels can be its."}, "free_atom_moment_muB": {"r²SCAN+rVV10": 3.0, "HSE06+rVV10": 3.0, "rev-vdW-DF2": 3.0, "RPBE": 3.0}, "outcome": "In r²SCAN+rVV10 the cell's moment is 1 μB at the upper landing and 3 at the top, so the barrier assumes that the spin changes freely on the way.", "energies": {"barrier_from_above_eV": {"r²SCAN+rVV10": 2.64, "HSE06+rVV10": 2.06, "rev-vdW-DF2": 2.31, "RPBE": 2.93}, "binding_energy_eV": {"r²SCAN+rVV10": 0.82, "HSE06+rVV10": 1.1, "rev-vdW-DF2": 0.83, "RPBE": 0.16}, "top_over_the_free_atom_eV": {"r²SCAN+rVV10": 1.82, "HSE06+rVV10": 0.96, "rev-vdW-DF2": 1.48, "RPBE": 2.77}, "deepest_minimum_over_the_solid_metal_eV": {"r²SCAN+rVV10": 1.73}, "top_over_the_solid_metal_eV": {"r²SCAN+rVV10": 4.37}, "deepest_minimum_over_an_adatom_on_the_perfect_sheet_eV": {"r²SCAN+rVV10": -0.5, "HSE06+rVV10": -0.73, "rev-vdW-DF2": -0.43, "RPBE": -0.21}, "top_over_an_adatom_on_the_perfect_sheet_eV": {"r²SCAN+rVV10": 2.15, "HSE06+rVV10": 1.33, "rev-vdW-DF2": 1.88, "RPBE": 2.72}}, "agreement": {"barrier_from_above": "The 4 functionals span 0.87 eV (33% of r²SCAN+rVV10's value), and agree on the sign.", "binding_energy": "The 4 functionals span 0.94 eV (115% of r²SCAN+rVV10's value), and agree on the sign.", "top_over_the_free_atom": "The 4 functionals span 1.81 eV (99% of r²SCAN+rVV10's value), and agree on the sign."}, "rates": {"about": "log₁₀ of the passages a second of an atom at the upper landing, by Arrhenius's law with an assumed, and not calculated, attempt frequency of 10¹³ per second. It leaves out getting away on the far side, and the atom's leaving by easier ways.", "at_100_C": {"r²SCAN+rVV10": -22.7, "HSE06+rVV10": -14.8, "rev-vdW-DF2": -18.2, "RPBE": -26.6, "spread_in_decades": 11.8}, "at_400_C": {"r²SCAN+rVV10": -6.8, "HSE06+rVV10": -2.4, "rev-vdW-DF2": -4.3, "RPBE": -8.9, "spread_in_decades": 6.5}}, "landing_from_above": {"height_A": 3.98, "nearest_neighbours_A": {"S": [2.55]}, "guest_hirshfeld_moment_muB": 1.71, "guest_bader_charge_e": 0.57, "largest_move_of_a_sheet_atom_A": 0.17, "cell_moment_muB": {"r²SCAN+rVV10": 1.0, "HSE06+rVV10": 1.0, "rev-vdW-DF2": 1.0, "RPBE": 1.0}, "highest_filled_and_lowest_empty_level_from_the_upper_vacuum_eV": {"r²SCAN+rVV10": [-5.18, -5.12], "HSE06+rVV10": [-5.48, -5.08]}}, "top_of_the_path": {"height_A": 0.37, "nearest_neighbours_A": {"S": [2.48, 2.53, 2.64], "Mo": [2.75, 2.78, 2.81]}, "guest_hirshfeld_moment_muB": 0.06, "guest_bader_charge_e": 1.11, "sheet_bonds_opened": ["S–S from 2.07 to 3.33 Å", "S–S from 2.07 to 2.85 Å"], "largest_move_of_a_sheet_atom_A": 0.67, "cell_moment_muB": {"r²SCAN+rVV10": 3.0, "HSE06+rVV10": 1.0, "rev-vdW-DF2": 2.76, "RPBE": 2.99}, "about_the_moments": "On the finer k-mesh r²SCAN+rVV10 gives the cell 1.0 μB, so these moments, and the splitting of any levels, come partly from the coarser one.", "highest_filled_and_lowest_empty_level_from_the_upper_vacuum_eV": {"r²SCAN+rVV10": [-5.5, -5.4], "HSE06+rVV10": [-5.79, -5.35]}, "energy_of_bending_the_sheet_alone_eV": 3.8}, "path": {"about": "From above to below, in r²SCAN+rVV10, without the finer mesh. Energies count from the landing from above, and the images' include the smearing's entropy.", "steps": [{"minimum_eV": 0.0, "height_A": 3.98, "nearest_neighbours_A": {"S": [2.55]}}, {"hop": "not climbed, as it looked far lower than the highest"}, {"minimum_eV": 0.13, "height_A": 4.02, "nearest_neighbours_A": {"S": [2.62]}}, {"hop": "not climbed, as it looked far lower than the highest"}, {"minimum_eV": 0.38, "height_A": 3.35, "nearest_neighbours_A": {"S": [2.51, 2.51]}}, {"hop": "climbed", "top_eV": 2.63, "images_height_A": [3.35, 2.48, 1.51, 0.37, -0.1, -0.61, -1.64, -2.46, -3.35], "images_eV": [0.38, 0.47, 1.69, 2.63, 2.62, 2.59, 1.46, 0.47, 0.38], "images_cell_moment_muB": [1.0, 3.0, 3.0, 3.0, 1.0, 1.0, 0.9, 1.0, 1.0]}, {"minimum_eV": 0.38, "height_A": -3.35, "nearest_neighbours_A": {"S": [2.51, 2.51]}}, {"hop": "not climbed, as it looked far lower than the highest"}, {"minimum_eV": 0.13, "height_A": -4.02, "nearest_neighbours_A": {"S": [2.62]}}, {"hop": "not climbed, as it looked far lower than the highest"}, {"minimum_eV": 0.0, "height_A": -3.98, "nearest_neighbours_A": {"S": [2.55]}}], "crosses_this_far_from_the_axis_A": 0.7}, "structures": {"about": "Cartesian positions in Å, from r²SCAN+rVV10, of the guest and of 24 of the sheet's atoms about its way.", "cell": [[16.932, 0.0, 0.0], [0.0, 20.971, 0.0], [0.0, 0.0, 17.0]], "empty": ["Mo -0.55 2.23 0.00", "S -1.19 3.98 1.54", "S -1.19 3.98 -1.54", "S -1.87 1.04 1.67", "S -1.87 1.04 -1.67", "S 1.22 1.80 1.53", "S 1.22 1.80 -1.53", "Mo 2.41 3.28 0.00", "Mo -0.55 -2.23 0.00", "S 1.22 -1.80 1.53", "S 1.22 -1.80 -1.53", "S -1.87 -1.04 1.67", "S -1.87 -1.04 -1.67", "S -1.19 -3.98 1.54", "S -1.19 -3.98 -1.54", "S -4.79 0.00 1.56", "S -4.79 0.00 -1.56", "Mo 2.41 -3.28 0.00", "S -4.27 3.06 1.59", "Mo -3.67 1.41 0.00", "Mo 1.90 0.00 0.00", "S 3.68 0.00 1.56", "S 3.68 0.00 -1.56", "Mo -3.67 -1.41 0.00"], "landing_from_above": ["Bi 1.22 1.96 3.97", "Mo -0.65 2.36 -0.02", "S -1.23 4.06 1.57", "S -1.24 4.07 -1.58", "S -1.86 1.09 1.64", "S -1.87 1.08 -1.65", "S 1.19 1.74 1.42", "S 1.19 1.73 -1.46", "Mo 2.41 3.30 -0.01", "Mo -0.52 -2.27 0.00", "S 1.27 -1.84 1.53", "S 1.27 -1.84 -1.52", "S -1.79 -1.01 1.63", "S -1.79 -1.02 -1.64", "S -1.17 -4.00 1.55", "S -1.17 -4.00 -1.55", "S -4.74 0.00 1.58", "S -4.75 0.00 -1.58", "Mo 2.44 -3.32 0.01", "S -4.30 3.07 1.59", "Mo -3.68 1.43 0.00", "Mo 2.00 -0.12 0.00", "S 3.73 -0.03 1.59", "S 3.73 -0.03 -1.58", "Mo -3.63 -1.40 0.00"], "top_of_the_path": ["Bi -0.62 0.06 0.53", "Mo -0.59 2.81 0.14", "S -1.21 4.47 1.66", "S -1.21 4.31 -1.54", "S -1.92 1.67 1.91", "S -1.80 1.41 -1.40", "S 1.31 1.95 1.63", "S 1.22 1.85 -1.36", "Mo 2.45 3.39 0.06", "Mo -0.62 -2.72 0.08", "S 1.28 -1.98 1.60", "S 1.21 -1.87 -1.40", "S -1.94 -1.66 1.84", "S -1.85 -1.43 -1.42", "S -1.20 -4.42 1.60", "S -1.21 -4.31 -1.56", "S -4.69 -0.01 1.70", "S -4.63 0.01 -1.43", "Mo 2.45 -3.40 0.02", "S -4.34 3.22 1.66", "Mo -3.66 1.51 0.17", "Mo 2.09 -0.02 0.11", "S 3.78 -0.01 1.70", "S 3.72 0.00 -1.54", "Mo -3.68 -1.53 0.14"]}, "run_times": ["relaxation with r²SCAN+rVV10 in our DFT code (3 atoms): 6 s on 8 vCPUs (AMD EPYC).", "starting structures, relaxed by the learned potential PET-MAD-S 1.6 (120 atoms): 83 s on 4 vCPUs (AMD EPYC).", "relaxation with r²SCAN+rVV10 in our DFT code (120 atoms): 51 s on 16 vCPUs (AMD EPYC).", "r²SCAN+rVV10 relaxations in our DFT code, with searches for lower electronic states, 9 runs (120 to 121 atoms): 254 to 2,166 s each on 16 vCPUs (AMD EPYC, Intel Xeon, Intel Xeon 6975P-C).", "a search for resting places and paths, by the learned potential PET-MAD-S 1.6 (121 atoms): 3,660 s on 8 vCPUs (AMD EPYC).", "r²SCAN+rVV10 climbing elastic band in our DFT code, with a search for lower electronic states at its top (121 atoms): 3,332 s on 16 vCPUs (AMD EPYC).", "single points in our DFT code, with searches for lower electronic states, by r²SCAN+rVV10, rev-vdW-DF2, RPBE, 6 runs (1 to 121 atoms): 51 to 5,473 s each on 16 vCPUs (AMD EPYC, AMD EPYC 9755, Intel Xeon, Intel Xeon 6975P-C).", "HSE06+rVV10 single point in our DFT code, started from r²SCAN+rVV10's, with searches for lower electronic states, 2 runs (121 atoms): 149 to 185 s each on one H100.", "single points in our DFT code, with searches for lower electronic states, by r²SCAN+rVV10 (120 atoms): 2,154 s on 16 vCPUs (Intel Xeon).", "HSE06+rVV10 single point in our DFT code, started from r²SCAN+rVV10's, with searches for lower electronic states, 2 runs (1 to 120 atoms): 17 to 134 s each on one H200.", "r²SCAN+rVV10 relaxation of the solid metal in our DFT code (2 atoms): 22 s on 8 vCPUs (AMD EPYC)."]}